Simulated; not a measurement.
{"formula": "Sc", "space_group": "P6_3/mmc", "property": "formation and cohesive energy", "units": {"cohesive energy": "eV per atom"}, "notes": ["The measured volume is a single paper's, mostly at room temperature, and other papers' can differ from it by 1 or 2%.", "These energies are for 0 K, without zero-point motion, and without spin–orbit coupling unless their method names it.", "The starting structure is a measured one from the Crystallography Open Database, with 2 atoms in the primitive cell.", "Each ground state has the lowest of a few collinear magnetic orders, which needn't be the real crystal's.", "A method without structure_from relaxed the crystal itself. Its time sums all of its runs on this crystal, with any search of magnetic orders. A method with structure_from starts from that ground state, whose runs its time leaves out, and so does one with relaxed_again_from, which then relaxes the crystal by its own method. Runs on elements and free atoms, which many crystals share, are mostly left out too. Machines differ, so like runs' times can differ severalfold. K-points are counted before symmetry."], "calculated": {"meta-GGAs": [{"method": "r²SCAN", "program": "our DFT code", "values": {"cohesive energy": 4.03}, "volume_above_measured_percent": -0.1, "magnetic_order": "ferromagnetic", "vCPU_hours": 0.67, "longest_run": "Our DFT code, r²SCAN single point with band energies (2 atoms, 5,600 k-points, bands at 326 k-points, spin-polarised): 42 s on 4 vCPUs (Intel Xeon)"}, {"method": "r²SCAN", "program": "VASP 6.6.1", "values": {"cohesive energy": 4.02}, "volume_above_measured_percent": 0.0, "magnetic_order": "ferromagnetic"}, {"method": "r²SCAN+rVV10", "program": "our DFT code", "values": {"cohesive energy": 4.21}, "volume_above_measured_percent": -1.0, "magnetic_order": "ferromagnetic", "vCPU_hours": 0.75, "longest_run": "Our DFT code, r²SCAN+rVV10 single point (4 atoms, 784 k-points, spin-polarised, light settings): 72 s on 4 vCPUs (Intel Xeon)"}]}, "without_a_value": [{"methods": ["HSEsol in our DFT code"], "why": "It gave no result. The electrons did not reach self-consistency."}, {"methods": ["OFR2 in VASP"], "why": "Our set-up doesn't run it."}]}